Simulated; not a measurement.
{"formula": "GaAlSb2", "space_group": "P-4m2", "property": "a dopant's or impurity's charge states, levels and formation energy", "of": {"defect": "Li on Al's site"}, "series": ["Guests on Al's site in GaAlSb2 (P-4m2)", "Li on Al's site in different crystals"], "results": {"r²SCAN+rVV10": {"method": {"name": "r²SCAN+rVV10 supercell at one k-point, searched from several starting structures in PBEsol, corrected for its size, and set against HSE06's band edges, with the energies of the states that are stable or nearly so from a larger supercell of 96 atoms at four k-points", "program": "VASP 6.6.1 for the supercells and the alignment of the band edges, and our DFT code for the host's permittivities, gap in HSE06 and competing phases, with our own scripts for the search, the relaxations and the size correction", "known_error": "As it's run here, against 16 measured levels of s and p elements on a site (12 in Si or Ge), this method was 0.09 eV off on average, or 7% of the gap (34% at worst), where guessing mid-gap is 31% off. That passed our mark. It gave no value for 2 more. The tests of the method as it's run here weren't blind: the calculation, and our rules for which values count, were refined after results on those cases had been seen, though nothing was fitted to them. Formation energies were checked only for 8 interstitial 3d metals in Si, and were 0.43 eV (16%) from measured ones on average, and mostly too low.", "formation_energies": "They are VASP's, all raised by 0.03 eV, which is our DFT code's difference from it on single points at a charge of −2, each with its own elements. That is because VASP's PAW files here are lighter."}, "values": {"host_band_gap_in_HSE06_eV": 1.09, "stable_charges": [0, -1, -2], "further_charges_may_be_stable": true, "transition_levels": [{"charges": "0/-1", "rests_on": "a hydrogen-like model with r²SCAN's band mass", "above_valence_band_eV": 0.02, "below_conduction_band_eV": 1.07, "kind": "shallow acceptor"}, {"charges": "-1/-2", "rests_on": "a hydrogen-like model with r²SCAN's band mass", "above_valence_band_eV": 0.09, "below_conduction_band_eV": 1.01, "kind": "shallow acceptor"}], "formation_energy_with_fermi_level_at_valence_band_top_eV": {"0": 2.22, "-1": 2.24, "-2": 2.33}, "formation_energy_with_fermi_level_in_mid_gap_eV": 1.23, "growth_for_these_energies": {"favours_the_defect": "most", "chemical_potentials_from_elements_at_0_K_eV": {"Li": -1.01, "Al": -0.48}, "in_equilibrium_with": ["elemental Sb", "solid AlSb from the Materials Project", "solid Li₃AlSb₂ from our own calculations"]}}, "bader_charges": {"method": "Bader's partition of r²SCAN+rVV10's density in our DFT code, on VASP's structures and spins, in units of e. They are usually much smaller than formal charges.", "by_the_cell's_charge": {"−2": {"guest": 0.83, "atom_that_it_replaces": 1.84, "nearest_neighbours": [{"element": "Sb", "count": 4, "mean_charge": -0.99, "in_the_perfect_crystal": -1.12}]}}}, "second_code": {"method": "Our DFT code repeated the stable states in r²SCAN+rVV10 as single points on VASP's structures and spins, with its own PAW files and its own energies of the elements. It then searched each for a lower electronic state, with the spin free and the atoms held. The structures, the band edges, any change in a larger supercell and any hydrogen-like estimate are taken from the first calculation, so those aren't checked.", "formation_energy_from_the_elements_in_mid_gap": {"VASP_eV": 0.67, "dft_eV": 0.7, "difference_as_percent": 4.6}, "search_by_charge": {"−2": "It found no state more than 0.05 eV lower."}}}, "HSE06": {"method": {"name": "HSE06 supercell at one k-point, with the atoms relaxed from where r²SCAN+rVV10 left them after a search in PBEsol, and corrected for its size, with r²SCAN+rVV10's changes of energy in a larger supercell of 96 atoms at four k-points", "program": "Our DFT code, after the semilocal runs in VASP 6.6.1, with our own scripts for the search, the relaxations and the size correction", "known_error": "As it's run here, against 18 measured levels of s and p elements on a site (13 in Si or Ge), this method was 0.08 eV off on average, or 9% of the gap (36% at worst), and mostly too high, where guessing mid-gap is 32% off. That passed our mark. The tests of the method as it's run here weren't blind: the calculation, and our rules for which values count, were refined after results on those cases had been seen, though nothing was fitted to them."}, "values": {"host_band_gap_eV": 1.09, "stable_charges": [0, -1, -2], "further_charges_may_be_stable": true, "transition_levels": [{"charges": "0/-1", "above_valence_band_eV": null, "below_conduction_band_eV": null}, {"charges": "-1/-2", "above_valence_band_eV": 0.43, "below_conduction_band_eV": 0.67, "doubt": "Its hole may be widely spread, which in so small a cell makes it too deep"}]}}, "DD-RSH-CAM": {"method": {"name": "DD-RSH-CAM supercell at one k-point, with the atoms relaxed from where r²SCAN+rVV10 left them after a search in PBEsol, and corrected for its size, with r²SCAN+rVV10's changes of energy in a larger supercell of 96 atoms at four k-points", "program": "Our DFT code, after the semilocal runs in VASP 6.6.1, with our own scripts for the search, the relaxations and the size correction", "known_error": "As it's run here, against 16 measured levels of s and p elements on a site (13 in Si or Ge), this method was 0.10 eV off on average, or 10% of the gap (42% at worst), and mostly too high, where guessing mid-gap is 31% off. That passed our mark. It gave no value for 2 more. The tests of the method as it's run here weren't blind: the calculation, and our rules for which values count, were refined after results on those cases had been seen, though nothing was fitted to them."}, "values": {"host_band_gap_eV": 1.16, "stable_charges": [0, -1, -2], "further_charges_may_be_stable": true, "transition_levels": [{"charges": "0/-1", "above_valence_band_eV": null, "below_conduction_band_eV": null}, {"charges": "-1/-2", "above_valence_band_eV": 0.47, "below_conduction_band_eV": 0.69, "doubt": "Its hole may be widely spread, which in so small a cell makes it too deep"}]}}}, "agreement": "The functionals r²SCAN+rVV10, HSE06 and DD-RSH-CAM agree that this defect can turn negative (an acceptor level), and that it is stable at a charge of 0, −1 and −2. A level counts here however deep it is, and needn't dope the crystal. Further charges may be stable in each. The one level that can be compared is (−1/−2): r²SCAN+rVV10, HSE06 and DD-RSH-CAM put it 8%, 39% and 41% of the way up their gaps, and differ by 33% of the gap. In r²SCAN+rVV10 it is taken as shallow, with a hydrogen-like model's depth. Levels that aren't settled in HSE06 and DD-RSH-CAM are left out of this comparison, and may differ more. These results aren't independent: the hybrids start from r²SCAN+rVV10's structures and spins, or from each other's, and try no other charge, and r²SCAN+rVV10 takes HSE06's band edges.", "formation_energy_from_the_elements_in_mid_gap": {"about": "The guest comes from its element at 0 K, and any atom that it replaces returns to its own, so no compound limits their chemical potentials. The Fermi level is in the middle of HSE06's gap, and each method has its own lowest charge there. The elements have r²SCAN's structures and magnetic orders in each method, but for weak moments and moves worth under 0.05 eV, and any change that r²SCAN found in a larger supercell is added in each. Unless it's noted otherwise, the r²SCAN and rev-vdW-DF2 values are VASP's, shifted by our DFT code's difference from it on single points in r²SCAN. The HSE06 value comes from the same code and supercells as its levels, with no dispersion forces. The rev-vdW-DF2 value comes from single points in VASP on r²SCAN's structures and spins, at each charge within 0.5 eV of the lowest in r²SCAN. HSE06's and rev-vdW-DF2's formation energies haven't been checked against measurements.", "r²SCAN+rVV10": {"program": "VASP, shifted towards our DFT code", "charge": -2, "energy_eV": 0.7}, "HSE06": {"program": "our DFT code", "charge": -2, "energy_eV": 0.74, "by_charge_with_fermi_level_at_valence_band_top_eV": {"−1": 1.41, "−2": 1.83}}, "rev-vdW-DF2": {"program": "VASP, shifted towards our DFT code", "charge": -2, "energy_eV": 0.55}, "agreement": {"on_the_sign": "they agree", "spread_eV": 0.19, "spread_as_percent_of_the_mean_size": 29}}, "explaining_quantities": {"about": "These are for the first supercell, and the charges that came out stable, except those whose energy is only an estimate. Each functional relaxes from the last one's structure, and stops once it's predicted to gain under 8 meV more (16 in r²SCAN, after its first step), so distances may be a few hundredths of an Å off its own minimum, or still the last one's. One k-point can split bonds that should be equal, by as much as 6% for a soft centre in a narrow gap, and so a splitting of that size doesn't show a real distortion. A guest's move off its site may be false too. Orbitals are Kohn–Sham ones at the supercell's one k-point, which misses the band edges, and count from that functional's own valence-band top with no correction for the cell's charge, so they aren't transition levels. The nearest atoms needn't all be bonded.", "host_band_edges_on_r²SCAN+rVV10's_structure_with_the_mean_potentials_aligned": {"r²SCAN+rVV10": {"valence_band_top_eV": 0.0, "conduction_band_bottom_eV": 0.73}, "HSE06": {"valence_band_top_eV": -0.23, "conduction_band_bottom_eV": 0.86}}, "host_static_permittivity_in_r²SCAN_principal_values": [13.6, 13.6, 13.6], "r²SCAN+rVV10": {"moments_and_shares": "within VASP's atomic spheres", "nearest_atoms_of_the_replaced_atom_Å": {"Sb": [2.66, 2.66, 2.66, 2.66]}, "by_charge": {"-2": {"no_atom_moved_in_this_functional": true, "nearest_atoms_Å": {"Sb": [2.57, 2.58, 2.59, 2.6]}, "guest_off_its_site_Å": 0.02, "largest_move_of_a_host_atom_Å": 0.09, "the_cell's_moment_μB": 0, "highest_filled_orbital": {"eV": 0.06, "percent_on_the_guest": 2}, "lowest_empty_orbital": {"eV": 1.53, "percent_on_the_guest": 0}}}}, "HSE06": {"moments_and_shares": "Hirshfeld's and Voronoi's, in our DFT code", "nearest_atoms_of_the_replaced_atom_Å": {"Sb": [2.65, 2.65, 2.66, 2.66]}, "by_charge": {"-1": {"nearest_atoms_Å": {"Sb": [2.59, 2.59, 2.61, 2.63]}, "guest_off_its_site_Å": 0.01, "largest_move_of_a_host_atom_Å": 0.08, "the_cell's_moment_μB": 1, "moment_on_the_guest_μB": 0.02, "highest_filled_orbital": {"eV": -0.02, "percent_on_the_guest": 3}, "lowest_empty_orbital": {"eV": 0.3, "percent_on_the_guest": 4}}, "-2": {"nearest_atoms_Å": {"Sb": [2.58, 2.59, 2.6, 2.6]}, "guest_off_its_site_Å": 0.02, "largest_move_of_a_host_atom_Å": 0.08, "the_cell's_moment_μB": 0, "highest_filled_orbital": {"eV": 0.03, "percent_on_the_guest": 4}, "lowest_empty_orbital": {"eV": 1.9, "percent_on_the_guest": 1}}}}, "DD-RSH-CAM": {"moments_and_shares": "Hirshfeld's and Voronoi's, in our DFT code", "nearest_atoms_of_the_replaced_atom_Å": {"Sb": [2.65, 2.65, 2.65, 2.65]}, "by_charge": {"-1": {"nearest_atoms_Å": {"Sb": [2.58, 2.58, 2.6, 2.62]}, "guest_off_its_site_Å": 0.01, "largest_move_of_a_host_atom_Å": 0.09, "the_cell's_moment_μB": 1, "moment_on_the_guest_μB": 0.02, "highest_filled_orbital": {"eV": -0.01, "percent_on_the_guest": 3}, "lowest_empty_orbital": {"eV": 0.39, "percent_on_the_guest": 4}}, "-2": {"nearest_atoms_Å": {"Sb": [2.57, 2.58, 2.59, 2.59]}, "guest_off_its_site_Å": 0.03, "largest_move_of_a_host_atom_Å": 0.09, "the_cell's_moment_μB": 0, "highest_filled_orbital": {"eV": 0.04, "percent_on_the_guest": 4}, "lowest_empty_orbital": {"eV": 1.9, "percent_on_the_guest": 1}}}}}, "structure": {"host": {"relaxed_in": "r²SCAN+rVV10", "relaxed_by": "our DFT code", "cell": {"a": 4.338, "c": 6.129}, "sites": [["Ga", "1a", 0, 0, 0], ["Al", "1c", 0.5, 0.5, 0.5], ["Sb", "2g", 0, 0.5, 0.2487]], "starting_structure": "an ordered model of a disordered alloy, made by putting other elements into a structure from the Materials Project or the Crystallography Open Database and relaxing it with the learned potential PET-OMat"}, "defect_in_r²SCAN+rVV10": {"supercell_vectors_Å": [[-4.338, -8.677, -6.129], [4.338, -8.677, 6.129], [-8.677, 4.338, 6.129]], "the_16_nearest_atoms_from_the_guest_by_charge_Å": {"-2": [["Sb", 0.0, -2.11, 1.47], ["Sb", 0.01, 2.12, 1.47], ["Sb", -2.1, 0.0, -1.52], ["Sb", 2.1, 0.0, -1.52], ["Ga", 2.1, -2.21, 3.03], ["Ga", -2.11, -2.19, 3.03], ["Ga", -2.11, 2.22, 3.02], ["Al", 4.3, 0.02, -0.07], ["Al", 0.01, -4.31, 0.04], ["Al", -0.02, 4.31, 0.03], ["Al", -4.31, 0.0, -0.09], ["Ga", 2.1, 2.24, 3.03], ["Ga", 2.19, 2.12, -3.07], ["Ga", -2.21, 2.11, -3.06], ["Ga", -2.21, -2.11, -3.07], ["Ga", 2.21, -2.11, -3.07]]}}}, "notes": {"on all the methods": ["Charges from 0 to −2 were calculated, in a supercell of 48 atoms whose images lie 11.5 Å apart. There, at one mean-value k-point, away from Γ, VASP relaxed 13 defect structures with PBEsol, and then, with r²SCAN+rVV10, the best at each charge that the defect held. A relaxation stops, often at its first step in the second functional, once it is predicted to gain under 4 meV more in the first or 8 meV in the second (16 after its first step), and that gain is counted. One that runs out of steps may have up to 50 meV left. The size correction (after Kumagai and Oba) uses a static permittivity of 13.6. Of the structures in PBEsol, 4 began from random distortions, at a charge of −2. Where PBEsol left other forms near the best there, the lowest few were relaxed in r²SCAN+rVV10 too. That stage found no clearly lower state that is counted.", "Only the nearest neighbours are listed, so longer bonds may be left out.", "Every value leaves out spin–orbit coupling, which in r²SCAN+rVV10 narrows the host's gap by 0.21 eV (28%).", "The host was relaxed with its symmetry kept. On a coarser k-mesh that both codes took, VASP's gap with the supercell's PAW files differs from our DFT code's in HSE06 by +0.032 eV (+2.9%), and in DD-RSH-CAM by +0.132 eV (+11.2%). The conduction-band bottom is set by our DFT code's gap, so depths below it from VASP's cells would change by as much against VASP's own.", "DD-RSH-CAM's share of exact exchange comes from the electronic permittivity in r²SCAN, and wasn't made self-consistent. Fitted to the screening in the random-phase approximation on r²SCAN's bands, its inverse range is 1.15 Å⁻¹.", "The search can still miss a lower structure. In 91 settled defects of a random sample, twelve further random starting structures at each charge that they held lowered the least energy at some Fermi level by over 0.1 eV in 11, in r²SCAN's first supercell. The median of those falls was 0.4 eV (17% of the gap), and the largest 1.9 eV. Counting unstable charges too, 27 of 424 states fell by over 0.1 eV. This record's values include no such further random structures.", "To scale any error here, 0.1 eV is 9.1% of this crystal's gap in HSE06. The tests and other runs of ours that the methods' notes cite mostly used earlier builds of the programs."], "on r²SCAN+rVV10": ["Aligned by the mean electrostatic potential, HSE06's valence-band top lies 0.23 eV below r²SCAN+rVV10's, and its conduction-band bottom 0.13 eV above r²SCAN+rVV10's, whose gap is 0.73 eV with the supercell's settings. Unless it is said below, a deep level stays put while those edges move, so its depth changes by that edge's shift.", "With r²SCAN+rVV10, VASP also relaxed the states that are stable or nearly so in a larger supercell, of 96 atoms whose images lie 15.0 Å apart, and corrected them likewise. That changed their energies by −0.01 eV at −2. In that cell they and the perfect crystal were last relaxed with four k-points in place of one, which by itself changed their energies by up to 0.01 eV. The results include those changes, while the structures are the first cell's. Any other charge takes the change of the nearest one that was repeated. Counting from the valence-band top, the first cell alone gave (0/−1) shallow, about 0.022 eV from the valence-band top by a hydrogen-like model; (−1/−2) shallow, about 0.087 eV from the valence-band top by a hydrogen-like model.", "The level (0/−1) is shallow: no deeper state of its hole was found by a search that began in PBEsol, and a hydrogen-like model with a calculated band mass of 0.3 free-electron masses binds it by roughly 0.022 eV. The level (−1/−2) is shallow: no deeper state of its hole was found by a search that began in PBEsol, and a hydrogen-like model with a calculated band mass of 0.3 free-electron masses binds it by roughly 0.087 eV.", "At a charge of −2, it has 4 Sb at 2.59 Å, where Al had 4 Sb at 2.66 Å.", "These energies put the crystal 4 meV per atom above its competing phases of other formulas, which is within the functional's error, so it is taken as level with them, which narrows the chemical potentials' range or fixes them.", "No run was made at a positive charge, since the search stops where PBEsol shows no level of the defect's own for more holes, so such a state isn't ruled out.", "The chemical potentials rest on energies at 0 K in r²SCAN+rVV10, by our DFT code, of the elements, the host and any competing phases, each relaxed within its symmetry and searched for lower magnetic states in small cells. Those phases were picked from lists of known and predicted crystals by earlier calculations and learned potentials' estimates, so one may have been missed. Unmeasured cells that seem to be only the host with a little of the guest weren't counted.", "The potentials depend on a compound of which our lists have no measured structure. If it isn't really so stable, the defect would usually cost less."], "on HSE06": ["Our DFT code then relaxed the perfect cell and two of the defect's structures in HSE06, on the same lattice but without dispersion forces. The perfect cell's atoms moved by up to 0.01 Å, which gained 0.00 eV, and the defect's structures were given the same moves beforehand. The valence-band top and the gap of 1.09 eV are HSE06's by our DFT code for the crystal's own cell, whose atoms were relaxed likewise, but on a k-mesh and with its symmetry kept. That hardly changed the gap.", "A carrier is widely spread in the hybrid. In so small a cell such a hole's exchange with itself and the size correction tend to make its level too deep, and it may really be shallow.", "At each structure's end our DFT code searched for a lower electronic state, with the net spin free. The atoms were held in that search, so it can miss a state that is lower only once they have moved. For the states that count it found none more than 0.03 eV lower.", "With r²SCAN+rVV10, VASP also relaxed the states that are stable or nearly so in a larger supercell, of 96 atoms whose images lie 15.0 Å apart, and corrected them likewise. That changed their energies by −0.01 eV at −2. In that cell they and the perfect crystal were last relaxed with four k-points in place of one, which by itself changed their energies by up to 0.01 eV. HSE06 wasn't run in that cell, and its energies at those charges are given the same changes. Any other charge takes the change of the nearest one that was repeated.", "As the Fermi level rises through the gap, the defect's charge goes from 0 to −1, then −2. (0/−1) isn't settled: at a charge of 0, a further hole may well be held like the one before it, but this method can't show by how much. (−1/−2) lies 0.43 eV above the valence-band top and 0.67 eV below the conduction-band bottom. It isn't known whether the defect can turn positive.", "Counting from the valence-band top, the study from r²SCAN+rVV10's energies, in the same gap, has (0/−1) shallow, about 0.022 eV from the valence-band top by a hydrogen-like model; (−1/−2) shallow, about 0.087 eV from the valence-band top by a hydrogen-like model.", "At a charge of −2, it has 4 Sb at 2.59 Å, where Al had 4 Sb at 2.66 Å. At a charge of −1, with one unpaired electron, it has 4 Sb at 2.59 to 2.63 Å, where Al had 4 Sb at 2.66 Å.", "The defect's own relaxation in HSE06 gained 0.01 eV at −1 and 0.00 eV at −2. At a charge of −1 a carrier has a wide orbital, which in so small a cell gains up to 0.09 eV too much by exchange with itself, so it may be bound that much less.", "The following capture's numbers are only for information, and aren't settled, since a carrier has a wide orbital, which so small a cell confines. At a charge of −1 the defect can capture an electron from the conduction-band bottom, which frees 0.67 eV. The atoms then move, by 1.0 amu^½ Å in mass-weighted distance, and give 0.06 eV to phonons, so the emission peaks at 0.60 eV. Of that relaxation, 0.02 eV is the correction for the cell's size, mostly for the ions' polarisation beyond it. The motion and its forces are only those within the cell. They relax too little within the cell for the phonons' energy to be told from noise, but by a classical estimate the band is 0.13 eV wide at half its height at 300 K. As it came, that energy is 33 meV, for a Huang–Rhys factor of 1.9, which is only for information. The two states' parabolas cross 1.4 eV up, which is the classical barrier to capture without light. Any error in HSE06's gap passes into these energies."], "on DD-RSH-CAM": ["Our DFT code then relaxed the perfect cell and two of the defect's structures in DD-RSH-CAM, on the same lattice but without dispersion forces. The perfect cell's atoms moved by up to 0.02 Å, which gained 0.02 eV, and the defect's structures were given the same moves beforehand. The valence-band top and the gap of 1.16 eV are DD-RSH-CAM's by our DFT code for the crystal's own cell, whose atoms were relaxed likewise, but on a k-mesh and with its symmetry kept. That narrowed the gap by 0.01 eV. DD-RSH-CAM's share of exact exchange falls from 100% at short range to 8% at long range, which is the inverse of the crystal's electronic permittivity, and is half way between at 0.4 Å.", "A carrier is widely spread in the hybrid. In so small a cell such a hole's exchange with itself and the size correction tend to make its level too deep, and it may really be shallow.", "At each structure's end our DFT code searched for a lower electronic state, with the net spin free. The atoms were held in that search, so it can miss a state that is lower only once they have moved. For the states that count it found none more than 0.03 eV lower.", "With r²SCAN+rVV10, VASP also relaxed the states that are stable or nearly so in a larger supercell, of 96 atoms whose images lie 15.0 Å apart, and corrected them likewise. That changed their energies by −0.01 eV at −2. In that cell they and the perfect crystal were last relaxed with four k-points in place of one, which by itself changed their energies by up to 0.01 eV. DD-RSH-CAM wasn't run in that cell, and its energies at those charges are given the same changes. Any other charge takes the change of the nearest one that was repeated.", "As the Fermi level rises through the gap, the defect's charge goes from 0 to −1, then −2. (0/−1) isn't settled: at a charge of 0, a further hole may well be held like the one before it, but this method can't show by how much. (−1/−2) lies 0.47 eV above the valence-band top and 0.69 eV below the conduction-band bottom. It isn't known whether the defect can turn positive.", "Counting from the valence-band top, the study from r²SCAN+rVV10's energies, in HSE06's gap of 1.1 eV, has (0/−1) shallow, about 0.022 eV from the valence-band top by a hydrogen-like model; (−1/−2) shallow, about 0.087 eV from the valence-band top by a hydrogen-like model.", "At a charge of −2, it has 4 Sb at 2.58 Å, where Al had 4 Sb at 2.65 Å. At a charge of −1, with one unpaired electron, it has 4 Sb at 2.58 to 2.62 Å, where Al had 4 Sb at 2.65 Å.", "The defect's own relaxation in DD-RSH-CAM gained 0.01 eV at −1 and 0.00 eV at −2. At a charge of −1 a carrier has a wide orbital, which in so small a cell gains up to 0.14 eV too much by exchange with itself, so it may be bound that much less.", "The following capture's numbers are only for information, and aren't settled, since a carrier has a wide orbital, which so small a cell confines. At a charge of −1 the defect can capture an electron from the conduction-band bottom, which frees 0.69 eV. The atoms then move, by 1.0 amu^½ Å in mass-weighted distance, and give 0.06 eV to phonons, so the emission peaks at 0.63 eV. Of that relaxation, 0.02 eV is the correction for the cell's size, mostly for the ions' polarisation beyond it. The motion and its forces are only those within the cell. They relax too little within the cell for the phonons' energy to be told from noise, but by a classical estimate the band is 0.13 eV wide at half its height at 300 K. As it came, that energy is 33 meV, for a Huang–Rhys factor of 1.8, which is only for information. The two states' parabolas cross 1.6 eV up, which is the classical barrier to capture without light. Any error in DD-RSH-CAM's gap passes into these energies."]}, "run_times": ["HSE06 single point, with a search for lower states, in our DFT code, 2 runs (48 atoms): 56 to 141 s each on 8 vCPUs (AMD EPYC).", "HSE06 relaxation, with a search for lower states, in our DFT code, 3 runs (48 atoms): 88 to 409 s each on 8 vCPUs (AMD EPYC).", "HSE06 band edges of the host in our DFT code (4 atoms): 7 s on 16 vCPUs (AMD EPYC).", "HSE06 relaxation of the host's own cell in our DFT code (4 atoms): 20 s on 8 vCPUs (Intel Xeon).", "HSE06 band edges of the host in our DFT code (4 atoms): 28 s on 8 vCPUs (Intel Xeon).", "DD-RSH-CAM single point, with a search for lower states, in our DFT code, 2 runs (48 atoms): 94 to 301 s each on 8 vCPUs (AMD EPYC, Intel Xeon).", "DD-RSH-CAM relaxation, with a search for lower states, in our DFT code, 3 runs (48 atoms): 146 to 1,394 s each on 8 vCPUs (AMD EPYC, Intel Xeon).", "DD-RSH-CAM band edges of the host in our DFT code (4 atoms): 7 s on 16 vCPUs (AMD EPYC).", "DD-RSH-CAM relaxation of the host's own cell in our DFT code (4 atoms): 11 s on 8 vCPUs (AMD EPYC).", "DD-RSH-CAM band edges of the host in our DFT code (4 atoms): 43 s on 8 vCPUs (Intel Xeon).", "HSE06 single point of a reference in our DFT code, 2 runs (1 atoms): 7 to 11 s each on 8 vCPUs (AMD EPYC).", "r²SCAN+rVV10 single point, with a search for lower states, in our DFT code, 2 runs (48 atoms): 35 to 82 s each on 8 vCPUs (AMD EPYC, Intel Xeon).", "r²SCAN+rVV10 single point of a reference in our DFT code, 2 runs (1 atoms): 2 to 4 s each on 8 vCPUs (AMD EPYC)."]}